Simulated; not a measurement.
{"material": "amorphous As₁₆Ge₁₁Si₇Te₆₆", "family": "chalcogenide glasses", "design": {"Ge": 11, "As": 16, "Sb": 0, "Si": 7, "Ga": 0, "chalcogens": {"Te": 100}}, "nominal_atomic_percent": {"As": 16, "Ge": 11, "Si": 7, "Te": 66.0}, "method": "A learned potential (a NEP fitted to r²SCAN-D3) cooled 16 melts of about 400 atoms from 1400 K at 0.5 K/ps in LAMMPS. The melts were cooled under 0.1 GPa, which was then released. The densities and neighbours are the potential's, at 300 K, over the 16 that stayed amorphous. The mean coordination counts an atom's neighbours, which lie within 1.18 times the sum of the covalent radii. The neighbours are counted in the same way. The rest are means over small cells, which the potential quenched faster. r²SCAN-D3 in the DFT code relaxed the atoms without spin, in a cell whose volume the potential had set, and HSE06 was run on the result. A gap lies between a cell's highest filled and lowest empty levels at Γ. The gap without tail states leaves about four orbitals per hundred atoms out of each band. The formation energy is from the elements' crystals, with no correction. The quench is many orders of magnitude faster than any real melt's, and the glass has no hydrogen or pores, so a deposited film may be denser or lighter. This composition may crystallise or unmix when it is really melted. In tests r²SCAN-D3 lowered the potential's resting cells by 20 to 75 meV/atom, so the potential's structures are approximate.", "check_against_measurements": {"summary": "This method's density was compared with 44 bulk chalcogenide glasses. It was 5% low on average and 12% low at worst, and a change between any two was off by 4.4% (root mean square). Between like glasses of one series it did no better than keeping the volume of an atom constant. The error follows the composition, for a reason that is unchecked. Ge–As–Se glasses with at most 25% Ge and at least 60% Se were 6 to 10% too light and GeS₂ 12%, while selenides with 33 to 40% Ge were within 2%, glasses with Ga within about 3%, and tellurides 0 to 5% too light. The number density is the same quantity over the known mean mass, so it has the same errors. No deposited film was compared, and nor was any gap, formation energy or coordination number.", "properties": {"density": {"bar": "met", "least_change_taken_as_resolved": "13%"}, "number density": {"bar": "met", "least_change_taken_as_resolved": "13%"}}}, "density_g_per_cm3": {"mean": 5.122, "standard_error": 0.008}, "atoms_per_nm3": {"mean": 29.055, "standard_error": 0.043}, "mean_coordination": {"mean": 2.612, "standard_error": 0.005}, "formation_energy_ev_per_atom": {"mean": 0.064, "standard_error": 0.003}, "r2scan_gap_ev": {"mean": 0.548, "standard_error": 0.073}, "r2scan_gap_without_tail_states_ev": {"mean": 1.104, "standard_error": 0.038}, "hse06_gap_ev": {"mean": 0.804, "standard_error": 0.098}, "hse06_gap_without_tail_states_ev": {"mean": 1.473, "standard_error": 0.043}, "each_glass_density_g_per_cm3": [5.187, 5.14, 5.103, 5.091, 5.15, 5.137, 5.111, 5.114, 5.101, 5.098, 5.07, 5.163, 5.098, 5.148, 5.107, 5.131], "neighbours": {"As": {"As": {"number": 0.557, "distance_angstrom": 2.522}, "Ge": {"number": 0.3, "distance_angstrom": 2.504}, "Si": {"number": 0.313, "distance_angstrom": 2.41}, "Te": {"number": 1.865, "distance_angstrom": 2.67}}, "Ge": {"As": {"number": 0.436, "distance_angstrom": 2.504}, "Ge": {"number": 0.116, "distance_angstrom": 2.532}, "Si": {"number": 0.02, "distance_angstrom": 2.461}, "Te": {"number": 3.334, "distance_angstrom": 2.653}}, "Si": {"As": {"number": 0.717, "distance_angstrom": 2.41}, "Ge": {"number": 0.031, "distance_angstrom": 2.461}, "Si": {"number": 0.071, "distance_angstrom": 2.342}, "Te": {"number": 3.181, "distance_angstrom": 2.539}}, "Te": {"As": {"number": 0.452, "distance_angstrom": 2.67}, "Ge": {"number": 0.556, "distance_angstrom": 2.653}, "Si": {"number": 0.337, "distance_angstrom": 2.539}, "Te": {"number": 0.801, "distance_angstrom": 2.881}}}, "small_cells": {"asked": 6, "relaxed": 6, "with_hse06": 6, "whose_relaxation_ended_early": 0, "with_crystalline_order": 0}, "run_times": ["a learned potential's quench at 0.5 K/ps in LAMMPS, 4 melts to a run, 4 runs (400 atoms): 4,824 to 4,891 s each on 4 vCPUs (AMD EPYC).", "a learned potential's quench of 6 small cells in LAMMPS (79 atoms): 162 s on 4 vCPUs (AMD EPYC).", "r²SCAN-D3 relaxation, 6 runs (77 to 82 atoms): 118 to 438 s each on 16 vCPUs (AMD EPYC).", "r²SCAN-D3 single point, 6 runs (77 to 82 atoms): 9 to 25 s each on 16 vCPUs (AMD EPYC, Intel Xeon).", "HSE06 single point, 6 runs (77 to 82 atoms): 27 to 51 s each on 16 vCPUs (AMD EPYC, Intel Xeon)."]}